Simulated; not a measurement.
{"formula": "Ag4AuF5", "space_group": "Immm", "property": "relaxed structure and formation energy", "method": {"name": "r²SCAN", "program": "dft", "known_error": "On oxides and halides in our tests, it missed measured formation enthalpies by 0.07 eV per atom and volumes by 1% on average. Its competing phases and elements may have used any of our builds. Put on one zero, their energies agreed within 0.13 meV per atom in nine of ten, but about one magnetic run in fifty ended in another state."}, "notes": ["A learned potential took the relaxation's first steps, and DFT finished it. No distortion of lower symmetry was looked for, except any that an order of spins or orbitals brings, so the crystal may be unstable against one.", "The values with spin–orbit coupling rest on a further run, with no atom moved and the spins started along c. All the others leave it out.", "The hull is built from a list of measured and predicted phases of these elements, in the same method. Most of those were relaxed by a learned potential and then loosely by DFT, which in a few left the potential's cell as it was.", "In our tests the cohesive energies of 22 transition metals missed by 0.4 eV per atom on average, and a compound carries its elements' errors in proportion.", "A label such as Ag1 counts that element's sites, in the structure's order.", "The formation energy is relative to fcc Ag, fcc Au and F₂ molecules.", "Our list of phases has no other structure of this formula, so none was compared.", "Without a U, r²SCAN can turn an insulating oxide or halide with moments into a metal.", "r²SCAN can give a metal moments that are too large, or that the real one lacks, and can choose the wrong order."], "caution": "Some of these results are doubtful; see the notes after them.", "values": {"formation_energy_eV_per_atom": -0.989, "energy_above_hull_meV_per_atom": 119, "cohesive_energy_eV_per_atom": 2.92, "band_gap_eV": 0.0, "states_at_fermi_level_per_eV_per_atom": 0.09, "unenhanced_sommerfeld_coefficient_mJ_per_K2_per_mol_of_atoms": 0.21, "density_g_per_cm3": 7.69, "volume_Å3_per_atom": 15.61, "magnetic_order": "antiferromagnetic", "kind_of_order_is_decided_in_this_method": true, "net_moment_μB_per_formula_unit": 0.0, "formation_energy_with_spin_orbit_eV_per_atom": -0.982, "band_gap_with_spin_orbit_eV": 0.0, "states_at_fermi_level_with_spin_orbit_per_eV_per_atom": 0.09, "dimensions_of_bonding": 3, "is_polar": false, "nearest_neighbours_Å": {"Ag–F": 2.09, "Ag–Au": 2.64}, "neighbours": {"Ag1": "4 F (2 at 2.09 and 2 at 2.31 Å) and 2 Au at 2.64 Å [AgF₄, with angles of 91, 94 and 168°]", "Ag2": "6 F (2 at 2.36 and 4 at 2.60 Å) and 1 Au at 2.86 Å [distorted AgF₆ trigonal prism]", "Au": "6 Ag (4 at 2.64 and 2 at 2.86 Å) and 2 Au at 3.29 Å", "F1": "4 Ag at 2.31 Å", "F2": "4 Ag (1 at 2.09, 1 at 2.36 and 2 at 2.60 Å)"}, "shortest_distances_of_other_pairs_Å": {"Ag–Ag": 3.25}, "lowest_mixture_of_other_formulas": [{"formula": "AgF", "space_group": "P6_3/mmc", "share_of_atoms": 0.733, "formation_energy_eV_per_atom": -1.159, "structure_is_from": "our own calculations"}, {"formula": "AgAuF4", "space_group": "I4/mcm", "share_of_atoms": 0.2, "formation_energy_eV_per_atom": -1.29, "structure_is_from": "the Materials Project"}, {"formula": "Au", "share_of_atoms": 0.067}], "energy_above_that_mixture_meV_per_atom": 119}, "structure": {"cell": {"a": 3.292, "b": 7.385, "c": 12.842}, "sites": [["Ag", "4g", 0, 0.2199, 0], ["Ag", "4i", 0, 0, 0.2773], ["Au", "2c", 0.5, 0.5, 0], ["F", "2b", 0, 0.5, 0.5], ["F", "8l", 0, 0.2486, 0.162]], "relaxed_in": "r²SCAN", "before_relaxation": {"source": "a calculated one from the Alexandria database", "space_group": "Immm", "cell": {"a": 3.494, "b": 7.296, "c": 13.14}, "sites": [["Ag", "4g", 0, 0.2193, 0], ["Ag", "4i", 0, 0, 0.2802], ["Au", "2c", 0.5, 0.5, 0], ["F", "2b", 0, 0.5, 0.5], ["F", "8l", 0, 0.2515, 0.1617]]}}, "notes_on_the_results": {"notes": ["The states at the Fermi level are averaged over about 0.1 eV. Its bands overlap so little that this average may be what gives it most of them, so they and the Sommerfeld coefficient are only rough.", "Through its 4 F, Ag1 shares an edge with 1 Ag, and corners with 10 Ag (Ag–F–Ag 91 to 180°). Through its 6 F, Ag2 shares edges with 6 Ag, and corners with 6 Ag (Ag–F–Ag 112 to 123°). That count leaves out Au.", "The AgF in the mixture lies 20 meV per atom below a measured form, which is in space group Fm-3m (COD 9008598).", "Any gap is under 0.05 eV, as the valence and conduction bands touch or nearly do. They are at most 0.02 eV apart.", "With spin–orbit coupling any gap is at most 0.02 eV."]}, "run_times": {"relaxation_and_ground_state": ["The learned potential PET-MAD, first guess at the structure, which DFT may not use (10 atoms): 17 s on 4 vCPUs (AMD EPYC).", "r²SCAN single point, 11 runs (10 atoms): from 8 s (135 k-points, light settings) to 30 s (135 k-points, spin-polarised, light settings) on 4 vCPUs (AMD EPYC), summing to 2.8 min.", "r²SCAN single point, 5 runs (20 atoms, spin-polarised): from 7 s (72 k-points, light settings) to 28 s (320 k-points) on 16 vCPUs (AMD EPYC), summing to 69 s.", "r²SCAN relaxation (10 atoms, 225 k-points, 7 steps): 11 s on 16 vCPUs (AMD EPYC).", "r²SCAN single point with band energies, 3 runs (20 atoms, 320 k-points, spin-polarised): from 33 s (bands at 27 k-points) to 72 s (bands at 239 k-points) on 16 vCPUs (AMD EPYC), summing to 2.4 min.", "r²SCAN single point with density of states (20 atoms, 80 k-points, 640-point k-mesh for the density of states, spin-polarised): 44 s on 16 vCPUs (AMD EPYC).", "r²SCAN+SOC single point with density of states (20 atoms, 80 k-points, 640-point k-mesh for the density of states): 16 min on 16 vCPUs (AMD EPYC).", "r²SCAN+SOC single point with band energies (20 atoms, 80 k-points, bands at 13 k-points): 52 s on 16 vCPUs (AMD EPYC).", "Together these used 5.8 vCPU-hours."]}}